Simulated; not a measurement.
{"formula": "Ce4NS3Cl3", "space_group": "Cmc2_1", "property": "surface energy and band edges", "of": {"face": "(1 1 0)", "termination": "S, with 2 Cl at 0.51 Å beneath it as cut"}, "method": {"name": "r²SCAN on a slab", "program": "dft", "known_error": "Magnets with a gap are untested, and on ten faces of other crystals ionisation energies were on average 0.8 eV too low in r²SCAN and 0.4 eV off in HSE06, and up to 1.7 and 1.1 too low."}, "notes": ["The slab was started in the crystal's magnetic order, and no other was tried at the face.", "Its f electrons can settle in other orbitals than the crystal's, which isn't checked directly. In our tests that moved a metal's surface energy by about 0.1 J/m², and made an oxide's far too high.", "The band edges are the crystal's own, and leave out the face's states in the gap.", "The moments are sizes, for each element's outermost atoms, however deep those lie. Each is within a sphere whose radius is about 0.4 of its atom's shortest bond, so a change in that bond at the face changes the value by that alone.", "The cut breaks 6.2 Ce–Cl (2.95 to 2.97 Å) and 6.2 Ce–S (3.20 to 3.22 Å) bonds per nm², for the two new faces together.", "The slab's atoms weren't shaken in DFT, so any distortion that orders the orbitals at the face may have been missed. In our tests with a U on six faces whose ions have a choice of orbitals, shaking lowered two surface energies, by 12 and 23%.", "The slab is bare and stoichiometric. A learned potential (PET-OMat) chose its cut and starting positions, from which r²SCAN relaxed it, with its middle held. A reconstruction may have been missed.", "The remaining notes are on the crystal's structure and ground state.", "r²SCAN leaves the 4f electron of trivalent Ce at the Fermi level, which can make an insulator a metal. A partly filled 4f shell has several states in r²SCAN, and a calculation can end in one that is up to 0.1 eV per atom above the lowest.", "r²SCAN can choose the wrong magnetic order, or give one to a crystal that really has none."], "caution": "The crystal's structure or ground state is in some doubt; see the notes after the results.", "structure": {"cell": {"a": 9.366, "b": 16.211, "c": 6.947}, "sites": [["Ce", "4a", 0, 0.1597, 0], ["Ce", "4a", 0, 0.2983, 0.4571], ["Ce", "8b", 0.1993, 0.1021, 0.4578], ["N", "4a", 0, 0.1668, 0.3437], ["S", "4a", 0, 0.0285, 0.7285], ["S", "8b", 0.2004, 0.2333, 0.7422], ["Cl", "4a", 0, 0.3721, 0.0707], ["Cl", "8b", 0.1966, 0.4344, 0.5655]], "relaxed_in": "r²SCAN", "starting_structure": "a calculated one from the Materials Project", "slab": {"atoms": 66, "thickness_A": 24.3, "surface_cell": {"a": 6.95, "b": 9.36, "gamma": 90.0}}}, "values": {"surface_energy_J_per_m2": 0.33, "ionisation_energy_eV": 4.47, "electron_affinity_eV": 3.66, "gap_at_face_eV": 0.59, "filled_surface_states_above_valence_top_eV": 0.22, "tensile_surface_stress_averaged_over_directions_N_per_m": 0.5, "outer_atoms_move_out_from_slab_middle_A": {"S": -0.04}, "moment_within_spheres_of_topmost_atoms_μB": {"Ce": 0.94}, "their_moment_within_spheres_in_the_crystal_μB": {"Ce": 0.94}}, "ground_state": {"method": "r²SCAN", "program": "dft", "energy_above_hull_meV_per_atom": 0, "magnetic_order": "ferrimagnetic"}, "notes_on_the_results": {"notes": ["A calculation of the band edges in HSE06 failed.", "The remaining notes are on the crystal's structure and ground state.", "The crystal's relaxation began in space group P6_3mc with 22 atoms in the primitive cell, and didn't keep that symmetry.", "Beside the open 4f shell of trivalent Ce, the gap in r²SCAN usually opens at the 4f levels, and one of this size was typically a third of HSE06's in our tests."]}, "run_times": {"this_property": ["The learned potential PET-OMat, first guess at the structure, which DFT may not use (22 atoms): 7 s on 4 vCPUs (Intel Xeon).", "The learned potential PET-OMat, screening and relaxations of candidate slabs, 3 runs (at most 96 atoms): from 61 s (1 face) to 4.1 min (12 faces) on 16 vCPUs (Intel Xeon), summing to 6.5 min.", "r²SCAN relaxation in a fixed cell, 5 runs (spin-polarised, cell with vacuum): from 5.4 min (44 atoms, 12 k-points, 6 steps) to 23 min (66 atoms, 12 k-points, 10 steps) on 16 vCPUs (AMD EPYC), summing to 55 min.", "r²SCAN relaxation in a fixed cell (110 atoms, 8 k-points, spin-polarised, cell with vacuum, 10 steps): 42 min on 32 vCPUs (AMD EPYC).", "r²SCAN single point, 9 runs (spin-polarised): from 3.3 min (22 atoms, 80 k-points) to 41 min (110 atoms, 10 k-points, cell with vacuum) on 16 vCPUs (AMD EPYC), summing to 94 min.", "r²SCAN single point with band energies, 4 runs (spin-polarised): from 3.0 min (22 atoms, 45 k-points, bands at 1 k-point) to 49 min (110 atoms, 10 k-points, bands at 17 k-points, cell with vacuum) on 16 vCPUs (AMD EPYC), summing to 82 min.", "HSE06 single point with band energies, with its SCF unconverged, 2 runs (22 atoms, 3×3×3 k-mesh, bands at 4 k-points, spin-polarised): 2.4 to 4.8 min each on 32 vCPUs (AMD EPYC).", "PBEsol+U single point, with its SCF unconverged, 2 runs (22 atoms, 8 k-points, spin-polarised): 14 to 19 min each on 4 vCPUs (AMD EPYC).", "PBEsol+U single point, with its SCF unconverged (22 atoms, 8 k-points, spin-polarised): 15 min on 16 vCPUs (AMD EPYC).", "HSE06 single point, with its SCF unconverged, 2 runs (22 atoms, 3×3×3 k-mesh, spin-polarised): 4.3 to 4.5 min each on 32 vCPUs (AMD EPYC).", "Together these used 100 vCPU-hours.", "These runs were for 3 cuts of its faces together."]}}